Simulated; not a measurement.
{"material": "amorphous SiO₂/largely crystalline HfO₂ with an oxide layer of 75% Sc and 25% Ag", "family": "dipole layers between amorphous silica and largely crystalline hafnia", "design": {"dopant": "Sc", "codopant": "Ag", "share": 25}, "added_cations_1e14_per_cm2": {"Ag": 1.81, "Sc": 5.44}, "method": "Learned potentials made this structure. NEP89 quenched the two films, and PET-MAD relaxed them, and then, with every mass set to 25 u, melted the middle of the stack at 5000 K, held it at 3200 K for 4.5 ps, cooled it to 1400 K in 9 ps and then to 100 K, and relaxed it. r²SCAN at 500 eV (PAW, Γ point, dipole correction) then relaxed it for up to 12 steps, towards 0.12 eV/Å. Atoms tagged 0 stayed where the potentials put them, and those tagged 2 moved as one body. The undoped stacks' and crystalline oxides' values were calculated beforehand in the DFT code, with the same PAW files. A threshold shift is the vacuum step of a blank, which is the same stack with a layer of HfO₂, less this stack's.", "check_against_measurements": "This method missed its check: for six elements, differences between mean shifts were 0.32 V off, where 0.25 was allowed and predicting no change gives 0.44. That supports a large change's direction, and not its size. The other quantities are unchecked. No measured shift was compared for Ag. Measured with Sc alone, in other stacks: −0.05 V for a whole film of its oxide, with fixed charge taken out (Adachi et al., ECS Transactions 11(4), 157, 2007).", "limits": "There is no silicon channel, gate metal or fixed charge, and the layer was put at the interface by hand. The potentials have no explicit long-range electrostatics. PET-MAD's energies favour large dipoles more than r²SCAN's do, so it probably exaggerates differences between layers. The slab's free faces can set its gap. The melt's height is fixed by an assumed volume for each oxide, which the added thickness mostly repeats.", "note": "This is one small glass. Its step scatters from glass to glass by 0.6 to 1.2 V, depending on the layer, so only the mean of many is a prediction. A state's shares are as the DFT code divides it among the atoms, and another division would give other shares.", "zero_of_the_shifts": "The blank only adds HfO₂ to HfO₂, which should shift nothing, yet its vacuum step lies 0.26 ± 0.05 V from that of the stack with no layer, for an unknown cause. So the zero of these shifts is unsure by about that much, and those from the blank were mostly more negative than the measured ones.", "threshold_shift_of_all_cells_V": {"mean": -0.388, "standard_error": 0.074, "cells": 125, "mean_from_the_stack_with_no_layer": -0.122}, "r2SCAN": {"vacuum_step_hafnia_less_silica_eV": -1.053, "slab_gap_eV": 2.799, "highest_filled_state_shares": {"O": 0.76, "Si": 0.03, "Hf": 0.0, "Sc": 0.0, "Ag": 0.21}, "lowest_empty_state_shares": {"O": 0.4, "Si": 0.27, "Hf": 0.0, "Sc": 0.01, "Ag": 0.33}, "threshold_shift_V": -0.491, "largest_force_left_eV_per_angstrom": 0.074, "dopants": {"Ag": {"effective_coordination_number": 1.94, "oxygen_bond_angstrom": 2.13, "share_of_its_oxygens_on_Si": 1.0, "share_of_its_oxygens_on_Hf": 0.0}, "Sc": {"effective_coordination_number": 4.81, "oxygen_bond_angstrom": 2.07, "share_of_its_oxygens_on_Si": 0.58, "share_of_its_oxygens_on_Hf": 0.62}}, "Si_O_Si_bridges": 39, "oxygens_on_one_Si": 18, "O_O_bonds": 0}, "structure_from_the_learned_potentials": {"cell_angstrom": [10.5, 10.5, 29.0], "elements": "O Si Si Si O O O Si O O O O O O O Si O O Si Si O O Si O O Si O O Si O Si O Si O Si O O O Si O O O O O Si Si O O O Si O O O O Si O O Si O O O O O Si O Si O Si Si Si O O O O O Hf O Hf O O Hf Hf Hf Hf Hf O O O Hf O O O O Hf O Hf O O O O O O O O O O O O O Hf O Hf Hf O Hf Hf O O O O Hf Hf O O O Hf O O Hf O Hf Hf Hf O O O Hf O O O O Hf O O O O O O O Sc Sc O Ag Sc O O Sc O Sc Sc O Ag", "tags": "111010100110101011000100100011101000011111101111011010101000010100111010111121111111212121222221221212221222122122211111211122211122221122122121111111111111111111", "positions_angstrom": [[2.312, 7.467, 14.298], [6.503, 9.981, 10.419], [5.482, 6.419, 14.885], [6.634, 8.382, 7.607], [3.374, 1.849, 11.316], [3.826, 2.789, 8.922], [7.869, 0.122, 10.997], [9.465, 2.589, 8.374], [0.504, 2.255, 7.911], [7.794, 9.402, 14.888], [0.852, 8.11, 10.698], [0.215, 10.23, 7.868], [5.937, 8.76, 11.429], [9.564, 5.928, 6.187], [5.434, 0.739, 10.18], [0.152, 10.073, 6.233], [7.063, 6.797, 15.266], [5.511, 3.395, 10.887], [8.408, 1.641, 5.938], [4.251, 2.934, 7.382], [5.741, 6.997, 7.609], [1.082, 8.029, 16.628], [5.97, 5.375, 7.53], [7.142, 5.053, 6.466], [6.503, 6.017, 11.272], [5.689, 0.572, 6.2], [8.088, 7.968, 7.063], [10.138, 7.206, 8.498], [1.776, 2.0, 11.228], [1.223, 2.823, 15.675], [5.574, 4.984, 10.36], [8.391, 1.663, 7.572], [0.287, 4.543, 11.78], [6.766, 9.087, 9.049], [2.854, 0.858, 6.245], [1.548, 0.157, 5.573], [4.211, 0.313, 5.53], [1.297, 0.921, 10.078], [0.208, 6.9, 9.933], [3.514, 5.129, 17.538], [4.149, 5.616, 10.152], [9.526, 7.66, 15.128], [0.973, 5.64, 12.779], [4.683, 4.481, 7.083], [10.357, 6.989, 16.46], [6.366, 7.359, 12.166], [3.556, 1.885, 14.327], [9.337, 2.299, 9.939], [3.076, 2.492, 6.32], [4.6, 2.173, 10.285], [9.617, 3.7, 12.439], [6.43, 4.784, 8.965], [10.252, 5.52, 10.531], [9.149, 4.119, 7.978], [8.028, 7.847, 14.498], [2.651, 0.53, 7.856], [5.304, 7.009, 13.372], [9.586, 7.378, 6.964], [9.504, 0.503, 5.539], [8.792, 3.213, 5.539], [6.974, 1.133, 5.349], [1.398, 3.574, 11.055], [6.045, 9.573, 6.694], [4.739, 1.101, 15.107], [5.433, 1.809, 7.236], [8.686, 4.574, 6.484], [0.89, 1.461, 12.483], [7.778, 0.551, 14.762], [1.746, 5.965, 14.181], [1.196, 0.878, 8.49], [8.78, 1.019, 13.629], [10.424, 8.464, 6.067], [8.377, 2.594, 19.978], [6.488, 0.287, 18.054], [1.276, 5.129, 19.405], [2.918, 8.605, 15.862], [10.066, 1.26, 21.836], [3.035, 4.205, 19.414], [4.742, 7.865, 19.973], [9.457, 8.131, 17.601], [4.785, 6.694, 18.158], [10.104, 4.132, 19.625], [10.118, 9.119, 19.514], [6.503, 9.298, 19.535], [6.566, 5.039, 23.224], [1.284, 10.457, 19.832], [4.817, 8.991, 23.589], [5.329, 4.819, 15.151], [4.817, 7.623, 22.118], [1.29, 10.229, 15.347], [3.062, 3.788, 21.638], [6.566, 6.507, 21.83], [10.069, 3.788, 21.641], [10.065, 5.037, 23.227], [3.064, 1.259, 21.833], [8.281, 1.302, 18.299], [4.813, 3.742, 23.589], [1.318, 8.988, 23.59], [3.349, 8.146, 17.844], [10.065, 6.507, 21.834], [2.938, 2.726, 18.005], [1.318, 3.741, 23.601], [1.315, 0.93, 23.651], [8.316, 0.934, 23.65], [1.248, 2.64, 20.003], [8.312, 6.186, 23.648], [6.573, 3.786, 21.641], [4.817, 0.932, 23.643], [4.85, 2.669, 19.911], [4.816, 2.373, 22.117], [6.573, 9.036, 21.635], [1.358, 1.388, 18.439], [1.315, 7.622, 22.116], [1.315, 6.184, 23.648], [8.316, 7.624, 22.116], [10.148, 3.966, 16.164], [4.829, 5.237, 19.707], [8.507, 0.868, 16.203], [6.47, 7.922, 18.076], [2.804, 4.823, 14.46], [10.066, 10.284, 23.221], [4.753, 1.365, 18.373], [6.76, 2.77, 18.033], [8.349, 5.166, 19.651], [3.068, 6.508, 21.834], [6.568, 10.288, 23.22], [10.068, 9.037, 21.634], [10.069, 2.909, 17.925], [6.581, 4.099, 19.557], [8.366, 7.869, 19.995], [1.315, 2.375, 22.125], [8.318, 2.377, 22.123], [3.065, 10.284, 23.22], [8.321, 3.742, 23.6], [0.602, 5.747, 15.426], [9.706, 5.699, 17.316], [3.065, 5.037, 23.225], [6.569, 1.259, 21.83], [10.22, 0.19, 17.916], [4.818, 6.184, 23.651], [8.319, 8.991, 23.591], [2.991, 9.218, 19.535], [3.065, 9.036, 21.633], [4.746, 10.392, 19.8], [6.261, 1.078, 14.504], [7.83, 7.622, 12.905], [8.385, 3.708, 15.514], [4.223, 10.119, 15.459], [4.557, 7.214, 15.939], [10.045, 9.692, 16.16], [3.371, 3.781, 15.982], [4.937, 2.203, 16.356], [9.693, 9.644, 10.383], [6.623, 3.842, 16.304], [6.527, 5.333, 17.757], [8.362, 10.346, 19.664], [8.077, 6.722, 18.334], [3.004, 0.252, 17.999], [1.64, 1.391, 14.355], [9.139, 1.833, 11.854], [1.268, 7.968, 19.956], [2.728, 6.986, 10.56]]}, "structure_after_r2SCAN": {"cell_angstrom": [10.5, 10.5, 29.0], "elements": "O Si Si Si O O O Si O O O O O O O Si O O Si Si O O Si O O Si O O Si O Si O Si O Si O O O Si O O O O O Si Si O O O Si O O O O Si O O Si O O O O O Si O Si O Si Si Si O O O O O Hf O Hf O O Hf Hf Hf Hf Hf O O O Hf O O O O Hf O Hf O O O O O O O O O O O O O Hf O Hf Hf O Hf Hf O O O O Hf Hf O O O Hf O O Hf O Hf Hf Hf O O O Hf O O O O Hf O O O O O O O Sc Sc O Ag Sc O O Sc O Sc Sc O Ag", "tags": "111010100110101011000100100011101000011111101111011010101000010100111010111121111111212121222221221212221222122122211111211122211122221122122121111111111111111111", "positions_angstrom": [[2.027, 7.483, 14.282], [6.446, 9.966, 10.409], [5.216, 6.41, 14.837], [6.634, 8.382, 7.607], [3.299, 1.864, 11.312], [3.826, 2.789, 8.922], [7.818, 0.093, 10.996], [9.465, 2.589, 8.374], [0.504, 2.255, 7.911], [7.534, 9.39, 14.821], [0.771, 8.003, 10.776], [0.215, 10.23, 7.868], [5.822, 8.761, 11.391], [9.564, 5.928, 6.187], [5.381, 0.73, 10.188], [0.152, 10.073, 6.233], [6.785, 6.811, 15.254], [5.456, 3.389, 10.888], [8.408, 1.641, 5.938], [4.251, 2.934, 7.382], [5.741, 6.997, 7.609], [0.786, 8.016, 16.616], [5.97, 5.375, 7.53], [7.142, 5.053, 6.466], [6.362, 6.014, 11.255], [5.689, 0.572, 6.2], [8.088, 7.968, 7.063], [10.138, 7.206, 8.498], [1.692, 1.983, 11.232], [0.953, 2.828, 15.616], [5.506, 4.957, 10.324], [8.391, 1.663, 7.572], [0.14, 4.513, 11.761], [6.766, 9.087, 9.049], [2.854, 0.858, 6.245], [1.548, 0.157, 5.573], [4.211, 0.313, 5.53], [1.275, 0.9, 10.073], [0.152, 6.829, 9.934], [3.195, 5.064, 17.488], [4.076, 5.565, 10.034], [9.263, 7.635, 15.093], [0.76, 5.657, 12.739], [4.683, 4.481, 7.083], [10.076, 6.958, 16.432], [6.188, 7.351, 12.14], [3.279, 1.845, 14.254], [9.324, 2.306, 9.939], [3.076, 2.492, 6.32], [4.544, 2.163, 10.298], [9.475, 3.673, 12.433], [6.43, 4.784, 8.965], [10.138, 5.445, 10.47], [9.149, 4.119, 7.978], [7.772, 7.828, 14.477], [2.651, 0.53, 7.856], [5.087, 7.008, 13.313], [9.586, 7.378, 6.964], [9.504, 0.503, 5.539], [8.792, 3.213, 5.539], [6.974, 1.133, 5.349], [1.303, 3.559, 11.101], [6.045, 9.573, 6.694], [4.469, 1.077, 15.042], [5.433, 1.809, 7.236], [8.686, 4.574, 6.484], [0.742, 1.416, 12.433], [7.516, 0.541, 14.703], [1.486, 5.972, 14.165], [1.196, 0.878, 8.49], [8.565, 1.008, 13.608], [10.424, 8.464, 6.067], [8.051, 2.535, 19.928], [6.154, 0.248, 18.02], [0.951, 5.058, 19.345], [2.63, 8.598, 15.854], [9.723, 1.198, 21.781], [2.706, 4.13, 19.363], [4.405, 7.805, 19.923], [9.134, 8.082, 17.547], [4.468, 6.631, 18.117], [9.774, 4.069, 19.576], [9.781, 9.062, 19.467], [6.171, 9.248, 19.483], [6.223, 4.977, 23.169], [0.954, 10.401, 19.784], [4.474, 8.929, 23.534], [5.076, 4.811, 15.086], [4.474, 7.561, 22.063], [0.994, 10.214, 15.356], [2.718, 3.727, 21.584], [6.222, 6.445, 21.775], [9.726, 3.727, 21.586], [9.722, 4.976, 23.172], [2.721, 1.198, 21.778], [7.948, 1.254, 18.259], [4.47, 3.68, 23.534], [0.975, 8.926, 23.535], [3.038, 8.074, 17.802], [9.722, 6.446, 21.779], [2.606, 2.655, 17.942], [0.975, 3.679, 23.546], [0.972, 0.869, 23.596], [7.972, 0.872, 23.595], [0.915, 2.576, 19.948], [7.969, 6.124, 23.593], [6.23, 3.725, 21.586], [4.474, 0.87, 23.588], [4.515, 2.605, 19.843], [4.473, 2.311, 22.062], [6.23, 8.974, 21.58], [1.018, 1.323, 18.388], [0.972, 7.561, 22.061], [0.972, 6.122, 23.593], [7.973, 7.563, 22.061], [9.854, 3.94, 16.118], [4.496, 5.178, 19.667], [8.186, 0.844, 16.166], [6.145, 7.872, 18.035], [2.552, 4.836, 14.432], [9.723, 10.223, 23.166], [4.4, 1.292, 18.312], [6.464, 2.736, 17.971], [8.02, 5.103, 19.581], [2.724, 6.447, 21.779], [6.225, 10.226, 23.165], [9.725, 8.975, 21.579], [9.752, 2.859, 17.859], [6.248, 4.046, 19.499], [8.034, 7.81, 19.936], [0.972, 2.314, 22.07], [7.975, 2.315, 22.068], [2.722, 10.222, 23.165], [7.978, 3.681, 23.545], [0.336, 5.734, 15.391], [9.408, 5.659, 17.257], [2.722, 4.975, 23.17], [6.226, 1.197, 21.776], [9.882, 0.133, 17.881], [4.474, 6.123, 23.596], [7.976, 8.929, 23.536], [2.653, 9.15, 19.484], [2.722, 8.974, 21.578], [4.397, 10.336, 19.741], [5.993, 1.05, 14.428], [7.64, 7.585, 12.888], [8.105, 3.686, 15.452], [3.953, 10.105, 15.43], [4.262, 7.185, 15.88], [9.737, 9.654, 16.125], [3.063, 3.742, 15.938], [4.646, 2.167, 16.294], [9.654, 9.511, 10.749], [6.333, 3.795, 16.237], [6.191, 5.284, 17.701], [8.027, 10.29, 19.615], [7.752, 6.664, 18.27], [2.656, 0.168, 17.93], [1.37, 1.353, 14.346], [9.02, 1.815, 11.831], [0.926, 7.909, 19.901], [2.644, 6.864, 10.602]]}, "run_times": ["melt and quench of 2 cells with the learned potential PET-MAD, 64 runs (162 atoms): 1,986 to 4,595 s each on 4 vCPUs (AMD EPYC, Intel Xeon).", "r²SCAN relaxation, 125 runs (162 atoms): 136 to 668 s each on 16 vCPUs (AMD EPYC, Intel Xeon).", "HSE06 single point, 4 runs (162 atoms): 524 to 683 s each on 16 vCPUs (AMD EPYC)."]}